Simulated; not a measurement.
{"formula": "La2CuS4", "space_group": "P2_1/m", "property": "plasma frequency and Fermi velocity", "method": {"name": "r²SCAN", "program": "The DFT code and BoltzTraP2 26.3.1", "known_error": "In our tests on 28 metals, its plasma frequencies missed the measured ones by 13% in the median and were mostly too high, most of all in the magnets Fe and FeSn, at 1.7 and 2.6 times the measured."}, "notes": ["BoltzTraP2 interpolated the bands from 507 irreducible k-points. The sums over the Fermi surface are at 300 K, without spin–orbit coupling. The plasma frequency is Drude's, unscreened. All electrons are taken to have one mean free path λ, which isn't calculated. Correlations that make electrons heavier are left out."], "caution": "Some of these results are doubtful; see the notes after them.", "values": {"plasma_frequency_eV": 2.93, "rms_fermi_velocity_1e5_m_per_s": 9.07, "resistivity_times_mean_free_path_1e-16_ohm_m2": 51.7, "lowest_plasma_frequency_eV": 0.06, "highest_plasma_frequency_eV": 5.08, "resistivity_times_mean_free_path_along_best_axis_1e-16_ohm_m2": 17.3, "resistivity_times_mean_free_path_along_worst_axis_1e-16_ohm_m2": null}, "structure": {"cell": {"a": 6.815, "b": 5.774, "c": 8.221, "beta": 107.47}, "sites": [["La", "2e", 0.2253, 0.25, 0.4301], ["La", "2e", 0.2456, 0.25, 0.9374], ["Cu", "2e", 0.7447, 0.25, 0.8097], ["S", "2e", 0.9191, 0.25, 0.095], ["S", "2e", 0.929, 0.25, 0.617], ["S", "4f", 0.4898, 0.5119, 0.7408]], "relaxed_in": "r²SCAN", "starting_structure": "a calculated one from the Alexandria database"}, "ground_state": {"method": "r²SCAN", "program": "dft", "energy_above_hull_meV_per_atom": 19, "magnetic_order": "none"}, "notes_on_the_results": {"notes": ["The plasma frequency is 5.08 eV along b, 0.15 along [10−1] and 0.06 at 13° from [101], with a root mean square of 2.93. On their own k-mesh, these sums have 0.088 states per eV and atom at the Fermi level.", "The resistivity times λ is 17.3 × 10⁻¹⁶ Ω m² along b, 21000 along [10−1] and over 100000 at 13° from [101], with a harmonic mean of 51.7. A product of over 999 isn't given as a value, since it is only rough, and the k-mesh's noise can make it far too low.", "A plasma frequency under 0.2 eV may be mostly the k-mesh's noise.", "Its free electrons move almost only along one direction. Such a metal often opens a gap by a Peierls distortion, which needs a larger cell or less symmetry than the relaxation allows.", "The remaining notes are on the crystal's structure and ground state.", "Another structure of this formula, a measured one (COD 1535215) in space group P2_1/c, lies 18 meV per atom below the crystal."]}, "run_times": {"this_property": ["r²SCAN single point with band energies, 5 runs (14 atoms, 150 k-points): from 13 s (bands at 75 k-points) to 32 s (bands at 507 k-points) on 16 vCPUs (AMD EPYC), summing to 1.9 min.", "BoltzTraP2, band interpolation and Boltzmann transport, 3 runs (14 atoms, 2 bands): from 3 s (75 irreducible k-points) to 3 s (507 irreducible k-points) on 4 vCPUs (AMD EPYC), summing to 9 s.", "Together these used 32 vCPU-minutes."]}}